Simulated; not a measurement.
{"formula": "TlIn2GaCl4", "space_group": "P2/m", "property": "spin–orbit splittings at the band edges", "method": {"name": "r²SCAN with spin–orbit coupling", "program": "dft", "known_error": "In our tests on 11 semiconductors with no atom heavier than tellurium, r²SCAN's split-off energies were typically 5% under the measured ones (in Carrier and Wei, arXiv:cond-mat/0403409), while its gaps are usually too narrow, and its spin splittings have had only one test against measurement (Sakano et al., arXiv:1205.3005)."}, "notes": ["The bands, and so the gap, were made self-consistent with spin–orbit coupling, with no atom moved.", "The crystal has an inversion, which with time reversal keeps every level twofold, so no band's spins are split.", "Coordinates of k are in the reciprocal axes of the conventional cell.", "The remaining notes are on the crystal's structure and ground state.", "Without spin–orbit coupling, the gap in r²SCAN+rVV10 of a halide of Tl or Pb is typically about 10% too narrow."], "values": {"r²SCAN_gap_without_the_coupling_eV": 1.58, "r²SCAN_gap_with_the_coupling_eV": 1.51, "valence_top_at": "zone-boundary point k = (0.5, 0.5, −0.5)", "conduction_bottom_at": "zone-boundary point k = (0.5, 0.5, −0.5)", "valence_spin_splitting_meV": 0, "valence_spin_splitting_coefficient_α_eV_Å": 0, "conduction_spin_splitting_meV": 0, "conduction_spin_splitting_coefficient_α_eV_Å": 0}, "structure": {"cell": {"a": 7.613, "b": 4.399, "c": 7.725, "beta": 109.21}, "sites": [["Tl", "1a", 0, 0, 0], ["In", "1f", 0, 0.5, 0.5], ["In", "1g", 0.5, 0, 0.5], ["Ga", "1e", 0.5, 0.5, 0], ["Cl", "2m", 0.2624, 0, 0.7607], ["Cl", "2n", 0.2582, 0.5, 0.2456]], "relaxed_in": "r²SCAN+rVV10", "starting_structure": "a calculated one from the Alexandria database"}, "ground_state": {"method": "r²SCAN+rVV10", "program": "dft", "energy_above_hull_meV_per_atom": 150, "magnetic_order": "none"}, "notes_on_the_results": {"notes": ["Without the coupling, neither edge is a threefold level that lies clear of the other bands, so no split-off energy is given."]}, "run_times": {"this_property": ["r²SCAN single point, 2 runs (8 atoms): 8 s (36 k-points) and 15 s (144 k-points) on 4 vCPUs (Intel Xeon).", "r²SCAN single point with band energies, 2 runs (8 atoms, 36 k-points): 11 s (bands at 22 k-points) and 17 s (bands at 108 k-points) on 4 vCPUs (Intel Xeon).", "r²SCAN+SOC single point with band energies (8 atoms, 36 k-points, with a search for the band edges over many further k-points): 13 s on 16 vCPUs (Intel Xeon).", "Together these used 6.9 vCPU-minutes."]}}